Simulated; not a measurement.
{"material": "Ga(010) on B-ended HfB₂(0001) (aluminium diboride structure)", "family": "metal films on borides", "design": {"metal": "Ga(010)", "substrate": "HfB2(0001):B"}, "interface": "Ga(010) on B-ended HfB₂(0001) (aluminium diboride structure)", "metal_structure": "α-gallium", "model": "A clean film on a clean face, at 0 K. It is strained to a common cell with at least six of its atoms to a layer, and never to a smaller one or a multiple of that, even where the two lattices match, so it usually meets the face at many different sites. The work of adhesion is the work to part them, or twice the metal's surface energy if that is less. The contact angle follows from it by the Young–Dupré equation.", "method": "r²SCAN+rVV10 with PAW at 450 eV, in the DFT code. The learned potential PET-MAD searched for the face's reconstruction and the film's placing, and DFT relaxed the lowest that it found, with the ceramic's lower half held and the film's outer layers rigid. There is no dipole correction. Each material's crystal and surface energy, and an insulator's band edges, were calculated once beforehand, and aren't among this design's timed runs.", "check_against_measurements": {"summary": "The work of adhesion was compared with published wetting, mostly read at second hand (Samsonov 1973, Passerone 2006 and 2007, and others). Nearly all is of liquid drops, whose works were divided by 0.78, the median ratio of the liquids' measured tensions to the calculated surface energies. On 18 pairs, changes were 1.21 J/m² off, against 1.36 for predicting none. All 18 were calculated to wet fully, though 13 were measured at over 90°, perhaps on oxidised faces. Each value is then twice the metal's surface energy, whatever the substrate. With one disputed pair, Cu on TiB₂, the method is no better than predicting no change. The height is unchecked. Those pairs are all on TiB₂, ZrB₂ and HfB₂, so the other borides are unchecked, as are films of Sb, Bi and compounds.", "properties": {"work of adhesion": {"bar": "missed, with an error in a change of 1.21 J/m² where at most 0.45 was allowed, and 55% of signs right where 80% were needed", "least_change_taken_as_resolved": "1.3 J/m²"}}}, "caution": "Some of these results are doubtful; see the notes after them.", "work_of_adhesion_J_per_m2": 2.64, "work_to_part_J_per_m2": 2.99, "work_to_part_before_sides_relax_J_per_m2": 3.34, "work_to_part_by_PET_MAD_J_per_m2": 2.26, "given_back_as_sides_relax_J_per_m2": {"film": 0.22, "ceramic": 0.13}, "contact_angle_degrees": 0, "metal_surface_energy_J_per_m2": 1.32, "ceramic_surface_energy_mean_of_both_faces_J_per_m2": 4.41, "first_layer_above_highest_ceramic_atom_angstrom": 1.94, "first_layer_to_nearest_ceramic_atom": {"Ga–Hf": {"least_angstrom": 3.21, "mean_angstrom": 3.9, "film_atoms": 10, "film_atoms_near_the_least": 2, "near_means_within_angstrom": 0.35}, "Ga–B": {"least_angstrom": 2.12, "mean_angstrom": 2.2, "film_atoms": 10, "film_atoms_near_the_least": 10, "near_means_within_angstrom": 0.35}}, "in_the_top_angstrom_of_a_cell_of_the_bare_face": "2 B", "area_angstrom2": 102.0, "film_principal_strains": [0.0289, -0.0105], "angle_as_laid_between_film_shortest_in_plane_bond_and_face_shortest_repeat_degrees": 12.0, "k_mesh": [4, 2, 1], "crystals": ["Ga is indexed in Cmce, with a = 4.461 Å, b = 7.564 Å, c = 4.491 Å, as DFT relaxed it."], "structure_relaxed_by_PET_MAD": {"cell_angstrom": [[6.265, 0.0, 0.0], [3.132, 16.276, 0.0], [0.0, 0.0, 30.735]], "elements": ["Hf", "Hf", "Hf", "Hf", "Hf", "Hf", "Hf", "Hf", "Hf", "Hf", "Hf", "Hf", "B", "B", "B", "B", "B", "B", "B", "B", "B", "B", "B", "B", "B", "B", "B", "B", "B", "B", "B", "B", "B", "B", "B", "B", "Hf", "Hf", "Hf", "Hf", "Hf", "Hf", "Hf", "Hf", "Hf", "Hf", "Hf", "Hf", "B", "B", "B", "B", "B", "B", "B", "B", "B", "B", "B", "B", "B", "B", "B", "B", "B", "B", "B", "B", "B", "B", "B", "B", "Hf", "Hf", "Hf", "Hf", "Hf", "Hf", "Hf", "Hf", "Hf", "Hf", "Hf", "Hf", "B", "B", "B", "B", "B", "B", "B", "B", "B", "B", "B", "B", "B", "B", "B", "B", "B", "B", "B", "B", "B", "B", "B", "B", "Ga", "Ga", "Ga", "Ga", "Ga", "Ga", "Ga", "Ga", "Ga", "Ga", "Ga", "Ga", "Ga", "Ga", "Ga", "Ga", "Ga", "Ga", "Ga", "Ga", "Ga", "Ga", "Ga", "Ga", "Ga", "Ga", "Ga", "Ga", "Ga", "Ga", "Ga", "Ga", "Ga", "Ga", "Ga", "Ga", "Ga", "Ga", "Ga", "Ga", "Ga", "Ga", "Ga", "Ga", "Ga", "Ga", "Ga", "Ga", "Ga", "Ga", "Ga", "Ga", "Ga", "Ga", "Ga", "Ga", "Ga", "Ga", "Ga", "Ga"], "positions_angstrom": [[0.0, 0.0, 5.5], [3.132, 0.0, 5.5], [1.566, 2.713, 5.5], [4.699, 2.713, 5.5], [3.132, 5.426, 5.5], [1.566, 8.138, 5.5], [6.265, 5.426, 5.5], [4.699, 8.138, 5.5], [3.132, 10.851, 5.5], [6.265, 10.851, 5.5], [4.699, 13.564, 5.5], [7.831, 13.564, 5.5], [6.265, 1.808, 7.176], [3.133, 1.808, 7.176], [1.567, 4.521, 7.176], [4.699, 4.521, 7.176], [3.133, 7.234, 7.176], [7.832, 9.946, 7.176], [6.265, 7.234, 7.176], [4.699, 9.946, 7.176], [3.133, 12.659, 7.176], [6.265, 12.659, 7.176], [4.699, 15.372, 7.176], [7.832, 15.372, 7.176], [1.566, 0.905, 7.176], [4.698, 0.905, 7.176], [3.132, 3.617, 7.176], [6.264, 3.617, 7.176], [4.698, 6.33, 7.176], [3.132, 9.043, 7.176], [1.566, 6.33, 7.176], [6.264, 9.043, 7.176], [4.698, 11.756, 7.176], [7.83, 11.756, 7.176], [6.264, 14.468, 7.176], [3.132, 14.468, 7.176], [0.0, 0.0, 8.914], [3.132, 0.0, 8.914], [1.566, 2.713, 8.914], [4.698, 2.713, 8.914], [3.132, 5.425, 8.914], [1.566, 8.138, 8.914], [6.265, 5.425, 8.914], [4.698, 8.138, 8.914], [3.132, 10.851, 8.914], [6.265, 10.851, 8.914], [4.698, 13.563, 8.914], [7.831, 13.563, 8.914], [6.267, 1.81, 10.642], [3.134, 1.807, 10.649], [1.563, 4.518, 10.639], [4.702, 4.518, 10.639], [3.133, 7.241, 10.655], [7.831, 9.944, 10.668], [6.265, 7.237, 10.665], [4.701, 9.944, 10.672], [3.135, 12.659, 10.674], [6.267, 12.659, 10.673], [4.705, 15.365, 10.655], [7.83, 15.365, 10.654], [1.572, 0.906, 10.638], [4.698, 0.906, 10.64], [3.134, 3.614, 10.642], [6.266, 3.617, 10.648], [4.703, 6.335, 10.653], [3.134, 9.041, 10.674], [1.562, 6.336, 10.654], [6.266, 9.041, 10.673], [4.702, 11.756, 10.668], [7.832, 11.756, 10.672], [6.268, 14.463, 10.665], [3.136, 14.459, 10.656], [0.008, 0.004, 12.336], [3.138, 0.014, 12.391], [1.568, 2.714, 12.39], [4.701, 2.714, 12.388], [3.13, 5.424, 12.334], [1.562, 8.134, 12.444], [6.264, 5.414, 12.391], [4.704, 8.133, 12.446], [3.136, 10.852, 12.423], [6.268, 10.853, 12.439], [4.709, 13.571, 12.444], [7.831, 13.571, 12.445], [6.269, 1.809, 14.073], [3.135, 1.813, 14.124], [1.57, 4.504, 14.042], [4.698, 4.516, 14.048], [3.135, 7.208, 14.09], [7.84, 9.95, 14.103], [6.259, 7.196, 14.174], [4.699, 9.95, 14.123], [3.149, 12.675, 14.145], [6.258, 12.658, 14.147], [4.71, 15.398, 14.106], [7.842, 15.401, 14.09], [1.569, 0.924, 14.043], [4.708, 0.911, 14.05], [3.134, 3.616, 14.072], [6.27, 3.615, 14.123], [4.694, 6.303, 14.09], [3.125, 9.027, 14.144], [1.564, 6.305, 14.103], [6.28, 9.046, 14.144], [4.7, 11.752, 14.098], [7.84, 11.752, 14.121], [6.278, 14.507, 14.174], [3.137, 14.494, 14.092], [9.63, 9.449, 16.197], [6.586, 6.304, 16.237], [12.789, 18.657, 16.208], [9.429, 16.268, 15.577], [6.475, 12.698, 16.238], [9.154, 12.256, 16.199], [6.043, 9.004, 16.233], [9.372, 5.422, 15.568], [9.148, 19.325, 16.206], [12.202, 15.403, 16.23], [8.058, 7.895, 17.675], [4.65, 4.811, 17.611], [10.861, 17.51, 17.546], [8.113, 14.253, 17.635], [11.158, 11.104, 17.631], [7.613, 10.601, 17.632], [10.666, 7.45, 17.636], [11.063, 20.478, 17.546], [7.872, 16.892, 17.611], [10.722, 13.82, 17.672], [8.094, 11.133, 20.028], [11.226, 7.877, 20.028], [8.094, 4.622, 20.028], [8.094, 17.643, 20.028], [11.226, 14.388, 20.028], [10.694, 10.579, 20.028], [7.562, 7.324, 20.028], [13.826, 20.345, 20.028], [10.694, 17.09, 20.028], [7.562, 13.834, 20.028], [6.528, 9.505, 21.453], [9.66, 6.25, 21.453], [9.66, 19.271, 21.453], [12.793, 16.016, 21.453], [9.66, 12.76, 21.453], [9.128, 8.952, 21.453], [5.995, 5.696, 21.453], [12.26, 18.717, 21.453], [9.128, 15.462, 21.453], [12.26, 12.207, 21.453], [9.66, 9.505, 23.81], [6.528, 6.25, 23.81], [12.793, 19.271, 23.81], [9.66, 16.016, 23.81], [6.528, 12.76, 23.81], [9.128, 12.207, 23.81], [5.995, 8.952, 23.81], [9.128, 5.696, 23.81], [9.128, 18.717, 23.81], [12.26, 15.462, 23.81], [8.094, 7.878, 25.235], [4.962, 4.622, 25.235], [11.226, 17.643, 25.235], [8.094, 14.388, 25.235], [11.226, 11.133, 25.235], [7.562, 10.579, 25.235], [10.694, 7.324, 25.235], [10.694, 20.345, 25.235], [7.562, 17.09, 25.235], [10.694, 13.834, 25.235]]}, "structure_relaxed_by_DFT": {"cell_angstrom": [[6.265, 0.0, 0.0], [3.132, 16.276, 0.0], [0.0, 0.0, 30.735]], "elements": ["Hf", "Hf", "Hf", "Hf", "Hf", "Hf", "Hf", "Hf", "Hf", "Hf", "Hf", "Hf", "B", "B", "B", "B", "B", "B", "B", "B", "B", "B", "B", "B", "B", "B", "B", "B", "B", "B", "B", "B", "B", "B", "B", "B", "Hf", "Hf", "Hf", "Hf", "Hf", "Hf", "Hf", "Hf", "Hf", "Hf", "Hf", "Hf", "B", "B", "B", "B", "B", "B", "B", "B", "B", "B", "B", "B", "B", "B", "B", "B", "B", "B", "B", "B", "B", "B", "B", "B", "Hf", "Hf", "Hf", "Hf", "Hf", "Hf", "Hf", "Hf", "Hf", "Hf", "Hf", "Hf", "B", "B", "B", "B", "B", "B", "B", "B", "B", "B", "B", "B", "B", "B", "B", "B", "B", "B", "B", "B", "B", "B", "B", "B", "Ga", "Ga", "Ga", "Ga", "Ga", "Ga", "Ga", "Ga", "Ga", "Ga", "Ga", "Ga", "Ga", "Ga", "Ga", "Ga", "Ga", "Ga", "Ga", "Ga", "Ga", "Ga", "Ga", "Ga", "Ga", "Ga", "Ga", "Ga", "Ga", "Ga", "Ga", "Ga", "Ga", "Ga", "Ga", "Ga", "Ga", "Ga", "Ga", "Ga", "Ga", "Ga", "Ga", "Ga", "Ga", "Ga", "Ga", "Ga", "Ga", "Ga", "Ga", "Ga", "Ga", "Ga", "Ga", "Ga", "Ga", "Ga", "Ga", "Ga"], "positions_angstrom": [[0.0, 0.0, 5.5], [3.132, 0.0, 5.5], [1.566, 2.713, 5.5], [4.699, 2.713, 5.5], [3.132, 5.426, 5.5], [1.566, 8.138, 5.5], [6.265, 5.426, 5.5], [4.699, 8.138, 5.5], [3.132, 10.851, 5.5], [6.265, 10.851, 5.5], [4.699, 13.564, 5.5], [7.831, 13.564, 5.5], [6.265, 1.808, 7.176], [3.133, 1.808, 7.176], [1.567, 4.521, 7.176], [4.699, 4.521, 7.176], [3.133, 7.234, 7.176], [7.832, 9.946, 7.176], [6.265, 7.234, 7.176], [4.699, 9.946, 7.176], [3.133, 12.659, 7.176], [6.265, 12.659, 7.176], [4.699, 15.372, 7.176], [7.832, 15.372, 7.176], [1.566, 0.905, 7.176], [4.698, 0.905, 7.176], [3.132, 3.617, 7.176], [6.264, 3.617, 7.176], [4.698, 6.33, 7.176], [3.132, 9.043, 7.176], [1.566, 6.33, 7.176], [6.264, 9.043, 7.176], [4.698, 11.756, 7.176], [7.83, 11.756, 7.176], [6.264, 14.468, 7.176], [3.132, 14.468, 7.176], [0.0, 0.0, 8.914], [3.132, 0.0, 8.914], [1.566, 2.713, 8.914], [4.698, 2.713, 8.914], [3.132, 5.425, 8.914], [1.566, 8.138, 8.914], [6.265, 5.425, 8.914], [4.698, 8.138, 8.914], [3.132, 10.851, 8.914], [6.265, 10.851, 8.914], [4.698, 13.563, 8.914], [7.831, 13.563, 8.914], [6.266, 1.81, 10.635], [3.132, 1.807, 10.637], [1.562, 4.522, 10.63], [4.699, 4.521, 10.631], [3.13, 7.239, 10.644], [7.829, 9.946, 10.656], [6.262, 7.236, 10.652], [4.699, 9.945, 10.658], [3.134, 12.659, 10.66], [6.265, 12.66, 10.657], [4.703, 15.368, 10.643], [7.83, 15.368, 10.644], [1.57, 0.903, 10.63], [4.697, 0.904, 10.631], [3.13, 3.614, 10.635], [6.264, 3.617, 10.637], [4.699, 6.333, 10.644], [3.13, 9.042, 10.66], [1.56, 6.333, 10.643], [6.263, 9.041, 10.657], [4.699, 11.756, 10.656], [7.83, 11.756, 10.658], [6.266, 14.465, 10.652], [3.133, 14.462, 10.644], [0.003, -0.002, 12.309], [3.137, 0.013, 12.373], [1.565, 2.712, 12.37], [4.698, 2.712, 12.363], [3.128, 5.426, 12.309], [1.559, 8.135, 12.416], [6.258, 5.411, 12.373], [4.696, 8.135, 12.413], [3.132, 10.85, 12.387], [6.264, 10.85, 12.39], [4.704, 13.565, 12.416], [7.831, 13.566, 12.412], [6.266, 1.803, 14.049], [3.133, 1.814, 14.101], [1.568, 4.505, 14.032], [4.688, 4.516, 14.029], [3.131, 7.218, 14.068], [7.83, 9.958, 14.087], [6.255, 7.204, 14.139], [4.697, 9.96, 14.107], [3.143, 12.664, 14.103], [6.256, 12.65, 14.115], [4.704, 15.391, 14.078], [7.837, 15.39, 14.068], [1.563, 0.918, 14.033], [4.707, 0.907, 14.03], [3.129, 3.621, 14.049], [6.262, 3.61, 14.101], [4.69, 6.31, 14.068], [3.119, 9.037, 14.104], [1.558, 6.309, 14.079], [6.271, 9.05, 14.115], [4.697, 11.742, 14.086], [7.83, 11.739, 14.107], [6.272, 14.495, 14.14], [3.132, 14.482, 14.067], [9.609, 9.43, 16.179], [6.593, 6.331, 16.233], [12.779, 18.556, 16.219], [9.409, 16.253, 15.519], [6.506, 12.659, 16.23], [9.189, 12.274, 16.179], [6.026, 9.043, 16.23], [9.384, 5.445, 15.518], [9.145, 19.417, 16.218], [12.198, 15.371, 16.232], [8.064, 7.88, 17.662], [4.592, 4.81, 17.61], [10.779, 17.534, 17.543], [8.111, 14.259, 17.617], [11.158, 11.129, 17.645], [7.64, 10.572, 17.645], [10.683, 7.443, 17.617], [11.144, 20.452, 17.543], [7.938, 16.892, 17.613], [10.732, 13.822, 17.664], [8.094, 11.133, 20.018], [11.226, 7.877, 20.018], [8.094, 4.622, 20.018], [8.094, 17.643, 20.018], [11.226, 14.388, 20.018], [10.694, 10.579, 20.018], [7.561, 7.324, 20.018], [13.826, 20.345, 20.018], [10.694, 17.09, 20.018], [7.561, 13.834, 20.018], [6.528, 9.505, 21.442], [9.66, 6.25, 21.442], [9.66, 19.271, 21.442], [12.792, 16.015, 21.442], [9.66, 12.76, 21.442], [9.127, 8.952, 21.442], [5.995, 5.696, 21.442], [12.26, 18.717, 21.442], [9.127, 15.462, 21.442], [12.26, 12.207, 21.442], [9.66, 9.505, 23.799], [6.528, 6.25, 23.799], [12.792, 19.271, 23.799], [9.66, 16.015, 23.799], [6.528, 12.76, 23.799], [9.128, 12.207, 23.799], [5.995, 8.951, 23.799], [9.128, 5.696, 23.799], [9.128, 18.717, 23.799], [12.26, 15.462, 23.799], [8.094, 7.877, 25.224], [4.962, 4.622, 25.224], [11.226, 17.643, 25.224], [8.094, 14.388, 25.224], [11.226, 11.133, 25.224], [7.561, 10.579, 25.224], [10.694, 7.324, 25.224], [10.694, 20.345, 25.224], [7.561, 17.09, 25.224], [10.694, 13.834, 25.224]]}, "work_of_adhesion_is_capped": "The calculated work to part is larger than the metal's own work of cohesion, so the work of adhesion is the latter. The work to part is the interface's, and a margin of under about 0.1 J/m² doesn't settle which would break first.", "notes_on_the_results": {"warnings": ["Ga(010) is a costly face of α-Ga (1.32 J/m², against 0.75 for (100) by the same method), so it overstates how strongly gallium can hold."]}, "run_times": ["search of a film's placings with PET-MAD (168 atoms): 170 s on 16 vCPUs (AMD EPYC).", "r²SCAN+rVV10 relaxation of a slab, 5 runs (60 to 168 atoms): 87 to 579 s each on 16 vCPUs (AMD EPYC)."]}